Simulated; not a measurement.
{"formula": "PrCo2As2", "space_group": "I4/mmm", "property": "Bader charges", "method": {"name": "r²SCAN, with Bader's analysis of the density", "program": "our DFT code", "known_error": "In our tests on ten compounds of lanthanides with 4f in the core, our DFT code's charge on the lanthanide was 0.03 to 0.08 e higher than VASP's, and no other element's differed by more."}, "notes": ["A Bader charge is not an oxidation state: in a salt it's usually smaller, and in an alloy it also counts how the atoms share the space.", "Our own script averages the atoms' charges, and gives any maximum of the density on a bond between two like atoms of a non-metal or metalloid to those atoms.", "Electrons between the atoms, as in an electride, count as an atom's unless the density has a maximum there.", "The remaining notes are on the crystal's structure and ground state.", "Pr is calculated as trivalent, with its 4f electrons held in the core, so their moment and levels are left out. Its PAW file is pslibrary's, regenerated with an added f projector that was set by agreement with VASP.", "r²SCAN puts the magnetic metals Cr, Fe and Co too low in energy beside many of their compounds, so one that has been made can seem unstable, most of all where that element is among its competing phases.", "r²SCAN can give a metal moments that are too large, or that the real one lacks, and can choose the wrong order."], "caution": "The crystal's structure or ground state is in some doubt; see the notes after the results.", "values": {"mean_charges_e": {"Pr": 1.56, "Co": -0.01, "As": -0.77}, "mean_basin_volumes_Å3": {"Pr": 19.7, "Co": 12.6, "As": 19.5}}, "structure": {"cell": {"a": 4.049, "c": 10.242}, "sites": [["Pr", "2a", 0, 0, 0], ["Co", "4d", 0, 0.5, 0.25], ["As", "4e", 0, 0, 0.3617]], "relaxed_in": "r²SCAN", "starting_structure": "a calculated one from the Materials Project"}, "ground_state": {"method": "r²SCAN", "program": "our DFT code", "energy_above_hull_meV_per_atom": 65, "magnetic_order_without_4f_moments": "ferromagnetic", "kind_of_order_is_decided_in_this_method": false}, "notes_on_the_results": {"notes": ["The remaining notes are on the crystal's structure and ground state.", "Learned potentials relaxed some other structures of this formula and put them higher, and DFT didn't calculate them, so one may still be lower.", "The magnetic order is undecided, since the lowest states are too close to rank with confidence."]}, "run_times": {"this_property": ["Our DFT code, r²SCAN single point with Bader charges (5 atoms, 1,152 k-points, spin-polarised): 51 s on 4 vCPUs (AMD EPYC)."]}}